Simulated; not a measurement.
{"formula": "V6Ga2C", "space_group": "I4/mmm", "property": "electric field gradients and quadrupole couplings", "method": {"name": "r²SCAN", "program": "dft", "known_error": "In our tests on 74 crystals, none a known magnet or with a U, 83 quadrupole couplings lay typically 10% from the measured ones, but small ones can be far off, and in four salts with nearly degenerate d orbitals Fe's Mössbauer splittings were mostly 1.6 to 3 times too large."}, "notes": ["The gradients are for atoms at rest. Vzz is the tensor's principal value of largest size. A coupling is the size of eQVzz/h, for the isotope's tabulated quadrupole moment Q (Stone, IAEA, INDC(NDS)-0833, 2021). A site's number counts its element's sites in the structure's order.", "The gradients are those of the magnetic state, whose order, uneven filling of the orbitals or slight distortion can give a site a gradient or an asymmetry that the structure's symmetry forbids. Where it makes a site's atoms differ, the largest is given. An NQR line leaves out the hyperfine field of that order, which would split it."], "caution": "Some of these results are doubtful; see the notes after them.", "structure": {"cell": {"a": 5.741, "c": 6.994}, "sites": [["V", "4e", 0, 0, 0.2824], ["V", "8h", 0.2516, 0.2516, 0], ["Ga", "4d", 0, 0.5, 0.25], ["C", "2a", 0, 0, 0]], "relaxed_in": "r²SCAN", "starting_structure": "a calculated one from the Alexandria database"}, "values": {"sites": {"V1": {"Vzz_1e21_V_per_m2": -8.61, "asymmetry": 0.0, "isotope": "51V", "quadrupole_coupling_size_MHz": 10.8, "highest_NQR_line_MHz": 2.32}, "V2": {"Vzz_1e21_V_per_m2": -8.72, "asymmetry": 0.33, "isotope": "51V", "quadrupole_coupling_size_MHz": 11.0, "highest_NQR_line_MHz": 2.32}, "Ga": {"Vzz_1e21_V_per_m2": 0.44, "asymmetry": 0.0, "Vzz_axis": "along c", "isotope": "69Ga", "quadrupole_coupling_size_MHz": 1.82, "highest_NQR_line_MHz": 0.912}, "C": {"Vzz_1e21_V_per_m2": -0.88, "asymmetry": 0.0}}}, "ground_state": {"method": "r²SCAN", "program": "dft", "energy_above_hull_meV_per_atom": 61, "magnetic_order": "antiferromagnetic"}, "notes_on_the_results": {"notes": ["By Löwdin's projections, Ga's p orbital along the axis of Vzz holds 0.89 electrons, and the two across it 0.95 each on average. These counts move charge from anions to cations, so they compare only between sites with like neighbours, and to about 0.03 electron. In our tests an imbalance of under 0.2 electron followed the gradient poorly.", "At V1, V2 and C, a coarser mesh of k-points may change the gradient by up to a quarter, or by 0.04 × 10²¹ V/m² where it is small.", "The remaining notes are on the crystal's structure and ground state.", "The crystal's relaxation began in space group Immm with 9 atoms in the primitive cell, and ended within 0.03 Å of the higher symmetry of space group I4/mmm.", "DFT often gives a metal weak moments that the real one lacks, so this one's may not be real."]}, "run_times": {"this_property": ["r²SCAN single point with electric field gradients, 2 runs (9 atoms, spin-polarised): 84 s (1,536 k-points) and 2.9 min (15×15×15 k-mesh) on 16 vCPUs (AMD EPYC).", "r²SCAN single point (9 atoms, 9×9×9 k-mesh, spin-polarised): 52 s on 16 vCPUs (AMD EPYC).", "Together these used 82 vCPU-minutes."]}}